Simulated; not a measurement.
{"formula": "SrAl(PO4)2", "space_group": "P-3m1", "property": "magnetic ordering temperature, exchange couplings and magnons", "method": {"name": "r²SCAN linear response, with a classical Monte Carlo", "program": "The DFT code and UppASD 6.0.2"}, "notes": ["These values belong to the calculated collinear order, which may well not be the real one, and another order would have others.", "The spins are turned slightly, with all the electrons free to relax, and the energy is mapped on E = −Σ J e·e over pairs of unit vectors, so a positive J favours parallel spins.", "The Curie–Weiss temperature is much rougher than an ordering temperature, and can have the wrong sign where couplings compete.", "A coupling's neighbours are the number of such pairs that an atom of its first site has, on average.", "An element's sites are numbered as they come in the structure.", "The remaining notes are on the crystal's structure and ground state.", "r²SCAN can give a metal moments that are too large, or that the real one lacks, and can choose the wrong order."], "caution": "Some of these results are doubtful; see the notes after them.", "values": {"curie_temperature_K": 90, "mean_field_temperature_K": 131, "curie_weiss_temperature_K": 131, "model_keeps_the_order": true, "magnon_bandwidth_meV": 680, "spin_wave_stiffness_meV_Å2": 509, "exchange_stiffness_pJ_per_m": 1.3, "mean_spins_with_what_they_induce_μB": {"O1": 0.22, "O2": 0.09}, "chief_couplings": [{"pair": "O1–O2", "distance_Å": 2.48, "neighbours": 3, "J_meV": 5.06}, {"pair": "O1–O2", "distance_Å": 3.55, "neighbours": 6, "J_meV": -0.16}, {"pair": "O1–O2", "distance_Å": 4.99, "neighbours": 6, "J_meV": 1.04}, {"pair": "O1–O2", "distance_Å": 5.03, "neighbours": 3, "J_meV": 1.42}, {"pair": "O2–O2", "distance_Å": 2.51, "neighbours": 2, "J_meV": 2.79}, {"pair": "O2–O2", "distance_Å": 2.54, "neighbours": 2, "J_meV": 1.23}, {"pair": "O2–O2", "distance_Å": 2.72, "neighbours": 2, "J_meV": 1.38}, {"pair": "O1–O1", "distance_Å": 2.96, "neighbours": 3, "J_meV": 7.61}]}, "structure": {"cell": {"a": 5.052, "c": 6.795}, "sites": [["Sr", "1a", 0, 0, 0], ["Al", "1b", 0, 0, 0.5], ["P", "2d", "1/3", "2/3", 0.2614], ["O", "2d", "1/3", "2/3", 0.0359], ["O", "6i", 0.1677, 0.8323, 0.3314]], "relaxed_in": "r²SCAN", "starting_structure": "a calculated one from the Alexandria database"}, "ground_state": {"method": "r²SCAN", "program": "dft", "energy_above_hull_meV_per_atom": 95, "magnetic_order": "ferromagnetic", "kind_of_order_is_decided_in_this_method": false}, "notes_on_the_results": {"notes": ["No d or f shell in it has a moment of over 0.25 μB, so the model takes the atoms with the largest moments for its spins. Such moments needn't act as rigid spins, so its temperatures may be far off.", "An oxide or a halide without a gap is often a false metal, whose couplings can be far from the real crystal's.", "In this calculation it is a metal.", "All of one atom's couplings add up to: O1 +47.6, O2 +22.5 meV. The model fades them out between 12 and 24 Å, and each sum is of the faded ones, though the chief couplings are given whole.", "In the model this order is stable against every small turn, so no spiral, canting or other order lies lower.", "Moments this small change their size as they turn, which the model leaves out, so the temperatures may be wrong by a factor of two or more.", "The magnons are from linear spin-wave theory without anisotropy. Their stiffness is the geometric mean of three principal values that run from 470 to 590 meV Å². The higher magnons would be broadened by the electrons' spin flips. The model holds these small moments at a fixed size, so its magnons may be far off.", "The response is on a k-mesh of 800 points, with a smearing of 0.1 eV.", "A metal's distant couplings converge slowly. In our test on 142 metals of up to 16 atoms, by the force theorem, a k-mesh 1.5 times as fine, with the couplings faded out by 36 Å, changed the mean-field temperature by a median 1%. It changed those stiffnesses and magnon speeds that we would give as values by a median 3%, and one in ten by over 14%, and it reversed the order's stability against small turns in 9 of the metals.", "The remaining notes are on the crystal's structure and ground state.", "The magnetic order is undecided, since a rougher run with opposed spins, which are slight within the atomic spheres, ended near or below parallel spins and wasn't followed up.", "The ground state's Fermi level lies about 0.3 eV below a gap of about 6.4 eV, with 1 hole between them for every 12 atoms. The crystal's carriers and moments are those of holes in its anions' p bands. A functional without exact exchange spreads such holes too far, and so can a hybrid on the same symmetric structure. A real crystal would probably trap them, on single anions or in bonds between two, and not be a magnetic metal."]}, "run_times": {"this_property": ["r²SCAN single point (12 atoms, 108 k-points, spin-polarised, light settings): 10 s on 4 vCPUs (AMD EPYC).", "r²SCAN single point with exchange couplings (12 atoms, 800 k-points, spin-polarised): 4.0 min on 8 vCPUs (Intel Xeon).", "UppASD, classical Heisenberg Monte Carlo temperature scan with the model's ground state and spin waves (8 spins and 12,306 couplings per cell, supercells of some thousands of spins): 5.6 min on 4 vCPUs (AMD EPYC).", "Together these used 55 vCPU-minutes."]}}